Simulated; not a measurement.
{"formula": "Zn2MoO4(TeO3)", "space_group": "P2_1", "property": "point defect", "of": {"defect": "Te on Zn's site", "site": ["Zn", "2a", 0.0233, 0, 0.2616]}, "method": {"name": "HSE06 supercell at one k-point, with the atoms held where r²SCAN left them after a search in PBEsol, and corrected for its size", "program": "VASP 6.6.1, with our DFT code for the band gap and the permittivities, and pydefect 0.10.1 for the correction"}, "notes": ["In such a compound of Mo, HSE06's gap may be too wide as well as too narrow, and the levels' depths err with it.", "The remaining notes are on the crystal's structure and ground state.", "In a wide-gap oxide of Ti, V, Nb, Ta, Mo or W, the gap in r²SCAN is typically 0 to 15% below the measured edge of absorption, by our tests."], "caution": "Some of these results are doubtful; see the notes after them.", "structure": {"cell": {"a": 5.163, "b": 8.43, "c": 7.267, "beta": 99.53}, "sites": [["Zn", "2a", 0.0233, 0, 0.2616], ["Zn", "2a", 0.4476, 0.176, 0.9859], ["Mo", "2a", 0.4227, 0.67, 0.4832], ["Te", "2a", 0.0141, 0.8886, 0.8574], ["O", "2a", 0.1882, 0.346, 0.954], ["O", "2a", 0.2057, 0.6972, 0.8689], ["O", "2a", 0.2212, 0.5204, 0.5522], ["O", "2a", 0.2454, 0.8484, 0.4473], ["O", "2a", 0.2522, 0.9891, 0.0487], ["O", "2a", 0.2872, 0.1935, 0.3453], ["O", "2a", 0.4966, 0.1096, 0.7337]], "relaxed_in": "r²SCAN", "starting_structure": "a measured one from the Crystallography Open Database"}, "values": {"host_band_gap_eV": 4.8, "stable_charges": null, "transition_levels": [{"charges": "+4/+2", "above_valence_band_eV": 0.91, "below_conduction_band_eV": 3.89}, {"charges": "+2/0", "above_valence_band_eV": 3.07, "below_conduction_band_eV": 1.73}, {"charges": "0/-2", "above_valence_band_eV": 4.01, "below_conduction_band_eV": 0.79}, {"charges": "-2/-4", "above_valence_band_eV": null, "below_conduction_band_eV": null}]}, "ground_state": {"method": "r²SCAN", "program": "our DFT code", "energy_above_hull_meV_per_atom": 0, "magnetic_order": "none"}, "notes_on_the_results": {"notes": ["Charges from +4 to −4 were calculated, in a supercell of 66 atoms whose images lie 9.6 Å apart. There, at one mean-value k-point, away from Γ, VASP relaxed 38 defect structures with PBEsol, and then, with r²SCAN, the best at each charge that the defect held. A relaxation stops, often at its first step in the second functional, once it is predicted to gain under 4 meV more in the first or 8 meV in the second, and that gain is counted. One that runs out of steps may have up to 50 meV left. The size correction (after Kumagai and Oba) uses a static permittivity of 9.0 to 11.9 by axis. Of two sites it is on the one that is lowest at a charge of +4, by 0.84 eV in PBEsol. Its other charges were started only there, and on another site its levels may differ.", "VASP then ran HSE06 on nine of the defect's structures and on the perfect cell, with the atoms held. Those are the states that were stable in r²SCAN or might become so, and the hybrid hasn't tested any other charge. The valence-band top is the perfect cell's highest level, moved by r²SCAN's step from its k-point to the true top, and the gap of 4.8 eV is HSE06's by our DFT code. These values leave out spin–orbit coupling, which hardly changes the ground state's gap.", "The study in r²SCAN has these doubts. At a charge of −4, but for the move of the conduction-band bottom to HSE06's, electrons are bound hardly more deeply than in the perfect crystal, if at all, and may lie on the host. So that charge isn't counted. Whether a charge more negative than −2 is stable isn't known, since that turns on an energy that this method can't give. The hybrid ran only on its structures, so a level beside a charge of −4 isn't settled here either.", "As the Fermi level rises through the gap, the defect's charge seems to go from +4 to +2, then 0, then −2, then −4. (+4/+2) lies 0.91 eV above the valence-band top and 3.89 eV below the conduction-band bottom. It takes more than one electron at once (negative U), and there the charge +3 lies 0.34 eV higher. (+2/0) lies 3.07 eV above the valence-band top and 1.73 eV below the conduction-band bottom. It takes more than one electron at once (negative U), and there the charge +1 lies 0.37 eV higher. (0/−2) lies 4.01 eV above the valence-band top and 0.79 eV below the conduction-band bottom. It takes more than one electron at once, but there the charge −1 lies 0.02 eV higher, so near that a negative U isn't shown. (−2/−4) isn't settled, and came out 4.38 eV above the valence-band top and 0.41 eV below the conduction-band bottom. It takes more than one electron at once (negative U), and there the charge −3 lies 0.27 eV higher.", "Counting from the valence-band top, the study from r²SCAN's energies, in the same gap, has (+4/+2) at 0.87 eV; (+2/0) at 2.89 eV; (0/−1) at 3.78 eV; (−1/−2) at 3.89 eV; (−2/−4) at 4.22 eV. Not all of that study's levels are settled.", "At a charge of +4, it has 6 O at 1.90 to 1.99 Å, where Zn had 6 O at 2.01 to 2.18 Å, and lies 0.3 Å off the site. At a charge of +2, it has 6 O at 1.99 to 2.34 Å, where Zn had 6 O at 2.01 to 2.18 Å. At a charge of 0, it has 4 O at 2.17 to 2.25 Å, where Zn had 6 O at 2.01 to 2.18 Å (of which 2 O are now 2.91 to 3.03 Å away), and lies 0.3 Å off the site, and 2 O atoms have moved 0.7 to 0.9 Å away from the defect's site. At a charge of −2, it has 2 O at 2.18 to 2.34 Å, where Zn had 6 O at 2.01 to 2.18 Å (of which 4 O are now 2.96 to 3.63 Å away), and lies 1.3 Å off the site, and 6 O atoms have moved 0.6 to 0.8 Å off their sites. At a charge of −4, it has 1 Mo at 2.62 Å, 4 O at 2.74 to 3.05 Å, 1 Zn at 2.91 Å and 1 Te at 3.03 Å, where Zn had 6 O at 2.01 to 2.18 Å (of which 3 O are now 3.66 to 4.45 Å away), and lies 2.4 Å off the site, and 4 O atoms have moved 1.0 to 1.2 Å off their sites.", "At a charge of +4, HSE06 leaves a force of 0.9 eV/Å, net of any in the perfect cell, on an atom, so that state might gain up to some tenths of an eV by relaxing.", "At a charge of −4 at least one starting structure didn't settle, or rearranged the whole cell, and is left out.", "At a charge of −4 it has moved so far that it is really an interstitial beside a vacancy. Only the nearest neighbours are listed, so longer bonds may be left out."], "on_the_method": {"known_error": "This sort of defect wasn't checked systematically, but donors' levels deeper than 0.1 eV were 0.3 eV from measured ones on average, and anion vacancies' 0.5 eV."}}, "run_times": {"this_property": ["Our DFT code, r²SCAN single point (22 atoms, 36 k-points): 15 s on 4 vCPUs (AMD EPYC).", "Our DFT code, HSE06 single point with band energies (22 atoms, 20 k-points, bands at 1 k-point): 78 s on 16 vCPUs (AMD EPYC).", "Our DFT code, r²SCAN single point with band energies (22 atoms, 72 k-points, bands at 4 k-points): 12 s on 16 vCPUs (AMD EPYC).", "Our DFT code, r²SCAN DFPT Γ-point phonons, permittivity and Born charges with their ground state (22 atoms, 36 k-points, further k-points of its own for the field's response): 92 s on 16 vCPUs (AMD EPYC).", "pydefect, finite-size charge corrections, 49 runs: 2 to 5 s each on 4 vCPUs, summing to 1.8 min.", "Its runs, timed or not, include those on the perfect crystal, and the semilocal search for the defect's structures."]}}